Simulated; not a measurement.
{"formula": "ScIr2Al", "space_group": "P4/mmm", "property": "electric field gradients and quadrupole couplings", "method": {"name": "r²SCAN", "program": "dft", "known_error": "These runs use's own PAW data, which differ from the ground state's."}, "notes": ["The gradients are for atoms at rest. Vzz is the tensor's principal value of largest size. A coupling is the size of eQVzz/h, for the isotope's tabulated quadrupole moment Q (Stone, IAEA, INDC(NDS)-0833, 2021).", "Spin–orbit coupling is left out, which can move the gradients at and beside Ir. In our tests it moved some heavy elements' by next to nothing, and Bi's in Bi₂Se₃ by over half."], "caution": "Some of these results are doubtful; see the notes after them.", "structure": {"cell": {"a": 3.109, "c": 6.19}, "sites": [["Sc", "1a", 0, 0, 0], ["Ir", "2h", 0.5, 0.5, 0.2663], ["Al", "1b", 0, 0, 0.5]], "relaxed_in": "r²SCAN", "starting_structure": "a calculated one from the Open Quantum Materials Database"}, "values": {"sites": {"Sc": {"Vzz_1e21_V_per_m2": 0.95, "asymmetry": 0.0, "isotope": "45Sc", "quadrupole_coupling_size_MHz": 5.05, "highest_NQR_line_MHz": 1.08}, "Ir": {"Vzz_1e21_V_per_m2": -5.84, "asymmetry": 0.0, "Vzz_axis": "along c (towards a neighbouring Ir)", "isotope": "191Ir", "quadrupole_coupling_size_MHz": 115, "highest_NQR_line_MHz": 57.6}, "Al": {"Vzz_1e21_V_per_m2": -0.95, "asymmetry": 0.0, "isotope": "27Al", "quadrupole_coupling_size_MHz": 3.37, "highest_NQR_line_MHz": 1.01}}}, "ground_state": {"method": "r²SCAN", "program": "dft", "energy_above_hull_meV_per_atom": 28, "magnetic_order": "none"}, "notes_on_the_results": {"notes": ["By Löwdin's projections in the DFT code, Ir's d orbitals hold 8.14 electrons, and dxy + dx²−y² − (dxz + dyz)/2 − dz² is −0.02, with z along the axis of Vzz. These counts move charge from anions to cations, so they compare only between sites with like neighbours, and to about 0.03 electron. A positive imbalance makes Vzz more positive, but uneven p orbitals, which aren't counted, often outweigh it.", "The gradient at Ir is less sure than the known error says.", "At Sc and Al, a coarser mesh of k-points may change the gradient by up to a quarter, or by 0.04 × 10²¹ V/m² where it is small.", "The remaining notes are on the crystal's structure and ground state.", "The crystal lies 28 meV per atom above another structure of this formula, one from the Materials Project in space group Fm-3m."]}, "run_times": {"this_property": ["r²SCAN single point with electric field gradients (4 atoms, 16,848 k-points): 45 s on 4 vCPUs (Intel Xeon).", "r²SCAN single point with electric field gradients on a coarser k-mesh as a check (4 atoms, 6,498 k-points): 36 s on 4 vCPUs (Intel Xeon).", "r²SCAN single point (4 atoms, 3,388 k-points): 17 s on 4 vCPUs (Intel Xeon).", "Together these used 6.5 vCPU-minutes."]}}